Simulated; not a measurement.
{"formula": "Ag2TiF6", "space_group": "P4_2/mnm", "property": "Seebeck coefficient against doping and temperature", "of": {"carriers": "holes"}, "method": {"name": "Boltzmann equation at a constant relaxation time, on r²SCAN's bands with spin–orbit coupling", "program": "The DFT code and BoltzTraP2 26.3.1", "known_error": "In our only tests with gaps over 1 eV in r²SCAN, on three oxides and TiCoSb, whose gaps reach 2.2 eV, it fell short of all 14 measured coefficients, typically by a third. Our checks add no k-points between the lines that a note describes, so a value can occasionally be off by several times what they show, above all where many bands cross near an edge, as in a supercell."}, "notes": ["Each mass is that of one parabolic band with as many holes and the same conductivity or Seebeck coefficient.", "The values without an axis are for grains of all orientations side by side.", "While one sign of carrier conducts, the coefficient depends on how the relaxation time changes with energy, and not on its length. The second set of values has scattering in proportion to the density of states, which in doped crystals missed measurements by more, nearly always falling short, and sometimes had the wrong sign.", "Doping only moves the Fermi level in the static crystal's bands, which is crude at 10²¹ per cm³. Phonon drag and polarons are left out, and whether the crystal can be so doped or so heated isn't calculated.", "The remaining notes are on the crystal's structure and ground state.", "r²SCAN puts Cu's and Ag's filled d levels too high, so such a compound's gap is typically 1 to 2 eV too narrow, and can close."], "caution": "Some of these results are doubtful; see the notes after them.", "values": {"net_doping_per_cm3": [1e+18, 1e+19, 1e+20, 1e+21], "seebeck_coefficient_microvolt_per_K": {"300 K": [799, 600, 402, 207], "600 K": [865, 666, 468, 271], "900 K": [891, 693, 494, 296]}, "seebeck_coefficient_with_scattering_by_density_of_states_microvolt_per_K": {"300 K": [749, 551, 354, 168], "600 K": [846, 648, 450, 255], "900 K": [883, 684, 486, 288]}, "seebeck_coefficient_by_axis_microvolt_per_K": {"a": {"300 K": [843, 645, 447, 255], "600 K": [910, 711, 513, 314], "900 K": [921, 722, 524, 324]}, "c": {"300 K": [776, 577, 379, 179], "600 K": [819, 620, 422, 221], "900 K": [846, 647, 449, 249]}}, "conductivity_over_relaxation_time_1e18_per_ohm_m_s": {"300 K": [0.0022, 0.022, 0.22, 2.0], "600 K": [0.0014, 0.013, 0.13, 1.3], "900 K": [0.001, 0.01, 0.1, 0.97]}, "conductivity_over_relaxation_time_by_axis_1e18_per_ohm_m_s": {"a": {"300 K": [0.0011, 0.011, 0.11, 1.1], "600 K": [0.001, 0.01, 0.1, 1.0], "900 K": [0.00091, 0.0091, 0.091, 0.9]}, "c": {"300 K": [0.0043, 0.043, 0.43, 3.7], "600 K": [0.002, 0.02, 0.2, 1.8], "900 K": [0.0012, 0.012, 0.12, 1.1]}}, "fermi_level_below_the_valence_band_top_eV": {"300 K": [-0.19, -0.13, -0.07, 0.0], "600 K": [-0.43, -0.31, -0.19, -0.07], "900 K": [-0.69, -0.51, -0.33, -0.15]}, "conductivity_mass_in_electron_masses": {"300 K": [13, 13, 13, 14], "600 K": [21, 21, 21, 22], "900 K": [28, 28, 28, 29]}, "seebeck_mass_in_electron_masses": {"300 K": [11, 11, 11, 10], "600 K": [8.9, 8.9, 8.9, 8.7], "900 K": [7.3, 7.3, 7.2, 7.1]}, "highest_power_factor_over_relaxation_time_1e10_W_per_m_K2_s": {"300 K": 8.4, "600 K": 9.4, "900 K": 8.4}, "doping_at_that_power_factor_per_cm3": {"300 K": 1e+21, "600 K": 1e+21, "900 K": 1e+21}, "seebeck_coefficient_at_that_power_factor_microvolt_per_K": {"300 K": 207, "600 K": 271, "900 K": 296}, "gap_of_these_bands_eV": 2.54}, "structure": {"cell": {"a": 5.188, "c": 10.321}, "sites": [["Ag", "4e", 0, 0, 0.3406], ["Ti", "2a", 0, 0, 0], ["F", "4f", 0.2548, 0.2548, 0], ["F", "8j", 0.3226, 0.3226, 0.3683]], "relaxed_in": "r²SCAN", "starting_structure": "a calculated one from the Alexandria database"}, "ground_state": {"method": "r²SCAN", "program": "dft", "energy_above_hull_meV_per_atom": 11, "magnetic_order": "none"}, "notes_on_the_results": {"notes": ["The holes are so heavy that they may hop rather than move in bands, which the calculation assumes.", "The bands have a gap of 2.54 eV, against a gap of 2.61 eV without spin–orbit coupling.", "Within 0.3 eV of their top, the valence bands have maxima at Γ (one valley), at M (one valley, 0.04 eV lower), at X (2 valleys, 0.10 eV lower), at X (2 valleys, 0.12 eV lower) and further off at other points. Valleys with a barrier of under 15 meV between them count as one. Where two bands cross, the interpolation can make the crossing look like a valley.", "The sums count the calculated bands' states within 1.2 eV of the band edges, with BoltzTraP2's limit on the Fermi function's argument (fd._FD_XMAX) set to 60. For the second set, our script finds the mean squared velocity at each energy in bins of 0.005 meV, on up to eight randomly shifted k-meshes.", "BoltzTraP2 interpolated the bands from 119 k-points that symmetry leaves distinct, and misses further points near the edges by about 1 meV. The crystal's lattice planes lie up to 10.3 Å apart, so each k-point near a band edge was put on a line of 12 across the zone, at right angles to those planes. As a check, the sums were repeated with lines of half as many, and with a Fourier series that is smoother from one line to the next, each time with other random shifts. That changes the given tables of Seebeck coefficients and conductivities by 2% or less, with a coefficient's size taken as at least 86 μV/K and at most 500.", "The highest power factor is sought among the dopings of 10¹⁷ to 10²¹ per cm³ that give the coefficient the carriers' own sign, and leave the Fermi level within 0.5 eV of the gap. At 300, 600 and 900 K it is still rising at one of those limits.", "The remaining notes are on the crystal's structure and ground state.", "The crystal lies 11 meV per atom above another structure of this formula, one built by analogy with a form of Li₂HfF₆, in space group P-31m."]}, "run_times": {"this_property": ["r²SCAN+SOC single point with band energies, 2 runs (18 atoms, 36 k-points): 14 s (bands at 24 k-points) and 18 s (bands at 33 k-points) on 16 vCPUs.", "r²SCAN+SOC single point with band energies (18 atoms, 36 k-points, bands at 92 k-points): 43 s on 16 vCPUs (Intel Xeon).", "BoltzTraP2, band interpolation and Boltzmann transport, 3 runs (18 atoms, 26 bands): from 28 s (65 irreducible k-points) to 35 s (119 irreducible k-points) on 4 vCPUs (AMD EPYC), summing to 91 s.", "BoltzTraP2, band interpolation and search for valleys (18 atoms, 26 bands, 33 irreducible k-points): 2 s on 4 vCPUs (AMD EPYC).", "Together these used 26 vCPU-minutes."]}}